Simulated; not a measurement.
{"formula": "Ba5In4Te4S7", "space_group": "Imm2", "property": "an insulator's quasiparticle gap, with spin–orbit coupling", "method": {"name": "G₀W₀ with spin–orbit coupling, starting from the crystal as relaxed in r²SCAN+rVV10", "program": "dft", "run_in": "G₀W₀ with spin–orbit coupling", "as_run": ["G₀W₀ from r²SCAN, by the DFT code, on the structure that r²SCAN+rVV10 relaxed in the DFT code, with the screening's full dependence on frequency and without phonons. Each band edge is then moved as spin–orbit coupling moves it in r²SCAN."], "by_quantity": ["band gap, least direct gap: G₀W₀ from r²SCAN, plus r²SCAN's shift by spin–orbit coupling"], "in_general": "One step of many-body perturbation theory corrects the band edges, usually r²SCAN's. With elements beyond Ni, each then moves as spin–orbit coupling moves it in r²SCAN. Excitons and phonons are left out. On 23 heavy-atom crystals it missed measured gaps by 0.2 eV on average and 0.9 at worst, mostly too wide. Beyond those, CsF's was 0.8 too narrow. Copper's filled d levels make gaps about 1 eV too narrow, probably partly because our basis is incomplete. The DFT code calculates the quasiparticle levels, and r²SCAN's with and without the coupling. Our own scripts extrapolate the first in plane waves and k-points, interpolate them onto the crystal's denser bands, and add the coupling's effect.", "caveats": ["No parameter was fitted to measurement, but r²SCAN is G₀W₀'s usual start here because it came nearest to measured gaps in tests, which may have included this crystal."]}, "notes": ["G₀W₀ from r²SCAN, by the DFT code, on the structure that r²SCAN+rVV10 relaxed in the DFT code, with the screening's full dependence on frequency and without phonons. Each band edge is then moved as spin–orbit coupling moves it in r²SCAN."], "caution": "Some of these results are doubtful; see the notes after them.", "structure": {"cell": {"a": 4.391, "b": 39.104, "c": 7.361}, "sites": [["Ba", "2a", 0, 0, 0], ["Ba", "4d", 0, 0.1134, 0.1506], ["Ba", "4d", 0, 0.1846, 0.6505], ["In", "4d", 0, 0.302, 0.6298], ["In", "4d", 0, 0.4458, 0.0092], ["Te", "4d", 0, 0.0893, 0.6524], ["Te", "4d", 0, 0.2407, 0.0633], ["S", "2b", 0, 0.5, 0.1831], ["S", "4d", 0, 0.3418, 0.8835], ["S", "4d", 0, 0.3474, 0.3977], ["S", "4d", 0, 0.4476, 0.6744]], "relaxed_in": "r²SCAN+rVV10", "starting_structure": "a measured one from the Crystallography Open Database"}, "values": {"band_gap_by_G₀W₀_plus_r²SCAN's_shift_by_spin–orbit_coupling_in_eV": 2.51, "least_direct_gap_by_G₀W₀_plus_r²SCAN's_shift_by_spin–orbit_coupling_in_eV": 2.51, "excess_of_the_least_direct_gap_over_the_band_gap_by_G₀W₀_plus_r²SCAN's_shift_by_spin–orbit_coupling_in_eV": 0}, "notes_on_the_results": {"notes": ["Band gap in G₀W₀, with spin–orbit coupling: 2.51 eV, direct, at Γ. Without the coupling the band gap is 2.57 eV. The steps and the error that follow are of that gap.", "In r²SCAN without rVV10, G₀W₀'s two edge states lie 1.68 eV apart. With bare exact exchange in place of r²SCAN's exchange and correlation they would lie 7.3 eV apart, so screening takes back 4.7 eV. The quasiparticles' weights Z are 0.78 at the top and 0.80 at the bottom.", "Convergence: 15 k-points, with the screening and the empty bands cut off at 100 eV, give an unconverged 2.47 eV. Extrapolating the mesh, from 9 and 15 points, changes that by +0.06 eV. Extrapolating the basis, by runs with harder PAW files and cutoffs of up to 260 eV on a coarser mesh, and by a remainder that is fitted to higher cutoffs in small cells, changes it by +0.04 eV. An edge lies between the mesh's points, where the correction is interpolated. The numerical error is about ±0.07 eV, mostly from the k-mesh."], "on_the_method": {"caveats": ["An edge lies between the mesh's points, where the correction is interpolated. The numerical error is about ±0.07 eV, mostly from the k-mesh."], "uncertainty_of_the_calculation": {"band gap": "0.07 eV"}}}, "run_times": {"this_calculation": ["G₀W₀@r²SCAN quasiparticle energies with their ground state, 3 runs (20 atoms): from 67 s (9 k-points, 1,539 bands, 100 eV screening cutoff) to 8.9 min (3 k-points, 3,162 bands, 165 eV screening cutoff) on 16 vCPUs (AMD EPYC), summing to 11 min.", "G₀W₀@r²SCAN quasiparticle energies with their ground state, 2 runs (20 atoms): 77 s (15 k-points, 1,539 bands, 100 eV screening cutoff) and 6.2 min (3 k-points, 6,136 bands, 260 eV screening cutoff) on 60 vCPUs (AMD EPYC).", "G₀W₀@r²SCAN quasiparticle energies with their ground state (20 atoms, 3 k-points, 1,539 bands, 100 eV screening cutoff): 1.9 min on 4 vCPUs (Intel Xeon).", "r²SCAN+rVV10 single point with band energies (20 atoms, 36 k-points, bands at 5 k-points): 13 s on 16 vCPUs (AMD EPYC).", "r²SCAN+rVV10 single point with band energies (20 atoms, 36 k-points, bands at 1 k-point): 66 s on 4 vCPUs (Intel Xeon).", "r²SCAN single point (20 atoms, 36 k-points): 30 s on 4 vCPUs (AMD EPYC).", "r²SCAN single point (20 atoms, 80 k-points): 15 s on 16 vCPUs (AMD EPYC).", "r²SCAN single point with band energies (20 atoms, 36 k-points, bands at 38 k-points): 33 s on 16 vCPUs (AMD EPYC).", "r²SCAN single point with band energies, 2 runs (20 atoms, 36 k-points): 46 s (bands at 8 k-points) and 62 s (bands at 1 k-point) on 4 vCPUs.", "r²SCAN+SOC single point with band energies (20 atoms, 36 k-points, with a search for the band edges over many further k-points): 48 s on 16 vCPUs (AMD EPYC).", "Together these used 11 vCPU-hours."]}}